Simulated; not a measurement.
{"formula": "SrPrCuSe3", "space_group": "Pnma", "property": "electric field gradients and quadrupole couplings", "method": {"name": "r²SCAN+rVV10", "program": "our DFT code", "known_error": "In our tests on 74 crystals, 83 quadrupole couplings of various elements lay typically 10% from the measured ones, and within 25% four times in five, though small ones can be far off."}, "notes": ["The gradients are for atoms at rest. Vzz is the tensor's principal value of largest size. A coupling is the size of eQVzz/h, for the isotope's tabulated quadrupole moment Q (Stone, IAEA, INDC(NDS)-0833, 2021). A site's number counts its element's sites in the structure's order.", "Any hyperfine field from the 4f moments of Pr is left out.", "The remaining notes are on the crystal's structure and ground state.", "Pr is calculated as trivalent, with its 4f electrons held in the core, so their moment and levels are left out. Its PAW file is pslibrary's, regenerated with an added f projector that was set by agreement with VASP.", "r²SCAN+rVV10 puts Cu's and Ag's filled d levels too high, so such a compound's gap is typically 0.6 to 1.1 eV too narrow, and can close."], "caution": "Some of these results are doubtful; see the notes after them.", "structure": {"cell": {"a": 11.037, "b": 4.149, "c": 13.436}, "sites": [["Sr", "4c", 0.2138, 0.25, 0.0017], ["Pr", "4c", 0.4825, 0.25, 0.7655], ["Cu", "4c", 0.2657, 0.25, 0.2787], ["Se", "4c", 0.1033, 0.25, 0.4025], ["Se", "4c", 0.2395, 0.25, 0.672], ["Se", "4c", 0.4482, 0.25, 0.3841]], "relaxed_in": "r²SCAN+rVV10", "starting_structure": "a calculated one from the Materials Project"}, "values": {"sites": {"Sr": {"Vzz_1e21_V_per_m2": -1.95, "asymmetry": 0.18, "isotope": "87Sr", "quadrupole_coupling_size_MHz": 14.3, "highest_NQR_line_MHz": 2.39}, "Pr": {"Vzz_1e21_V_per_m2": null}, "Cu": {"Vzz_1e21_V_per_m2": -0.85, "asymmetry": 0.22, "Vzz_axis": "towards a neighbouring Se", "isotope": "63Cu", "quadrupole_coupling_size_MHz": 4.51, "highest_NQR_line_MHz": 2.27}, "Se1": {"Vzz_1e21_V_per_m2": 10.5, "asymmetry": 0.13}, "Se2": {"Vzz_1e21_V_per_m2": 9.68, "asymmetry": 0.91}, "Se3": {"Vzz_1e21_V_per_m2": 8.85, "asymmetry": 0.09}}}, "ground_state": {"method": "r²SCAN+rVV10", "program": "our DFT code", "energy_above_hull_meV_per_atom": 0, "magnetic_order_without_4f_moments": "none"}, "notes_on_the_results": {"notes": ["In 10²¹ V/m², Vzz comes out as +2.73 (asymmetry 0.30) at Pr. That isn't given as a value, since the 4f electrons are frozen as a round shell, which leaves out their own gradient.", "By Löwdin's projections, Cu's d orbitals hold 9.80 electrons, and dxy + dx²−y² − (dxz + dyz)/2 − dz² is +0.02, with z along the axis of Vzz. These counts move charge from anions to cations, so they compare only between sites with like neighbours, and to about 0.03 electron. A positive imbalance makes Vzz more positive, but uneven p orbitals, which aren't counted, often outweigh it.", "Where the asymmetry is near 1, Vzz's sign and axis say little."]}, "run_times": {"this_property": ["Our DFT code, r²SCAN+rVV10 single point with electric field gradients (24 atoms, 72 k-points): 27 s on 16 vCPUs (AMD EPYC).", "Our DFT code, r²SCAN+rVV10 single point (24 atoms, 72 k-points): 40 s on 16 vCPUs (AMD EPYC).", "Together these used 18 vCPU-minutes."]}}